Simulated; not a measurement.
{"formula": "YCu2Zn5", "space_group": "Immm", "property": "optical response and colour of a metal", "method": {"name": "r²SCAN", "program": "dft", "known_error": "In our tests on 21 metals, its reflectance near 633 nm missed the measured one by 4 percentage points in the median, but by 19 to 28 in copper, TiN and AuAl₂, and in an earlier test by 38 in VN."}, "notes": ["The spectrum is that of independent particles, without local fields or spin–orbit coupling. The free electrons' damping isn't calculated, but taken as 0.1 eV. The transitions between bands are smeared by 0.1 eV, and their lifetimes, which would smooth peaks and dips, are left out.", "A reflectance is a flat surface's at normal incidence, and the colour is that of its mirror reflection in daylight. They and ε are means over polarisations. The film is free-standing and has that mean ε, and the sunlight is AM1.5G. The sphere is far smaller than the wavelength, and a value for a range is a mean over photon energy.", "r²SCAN puts the filled d bands of Cu too high, so any transitions from them begin too low, in a true metal by some tenths of an eV.", "The lowest plasmon is taken as the first energy at which ε₁ rises through zero with an ε₂ under 2, or under 5 if that zero is sharp. The strongest peak of energy loss can lie far higher. Over 8 eV ε₁ often grazes zero, so the plasmon can be many eV wide, and another zero could have counted. Its energy hasn't been tested against measurement."], "values": {"unscreened_plasma_energy_of_free_electrons_eV": 6.57, "least_unscreened_plasma_energy_over_polarisations_eV": 5.72, "polarisation_of_plasmon_and_onset": "along a", "lowest_plasmon_eV": 12.4, "interband_onset_eV": null, "reflectance_percent": {"450 nm": 55, "550 nm": 68, "633 nm": 75, "650 nm": 76}, "permittivity_at_633_nm": {"ε1": -16, "ε2": 12}, "interband_ε2": {"0.5 eV": 97, "0.75 eV": 59, "1 eV": 40, "1.25 eV": 29, "1.5 eV": 18, "2 eV": 11, "3 eV": 9.9, "5 eV": 6.0}, "plasmonic_quality_−ε1/ε2_at_633_nm": 1.4, "colour_CIELAB": {"L*": 86, "a*": 3, "b*": 12, "C*": 12}, "sunlight_absorbed_by_an_opaque_piece_percent": 25, "daylight_through_a_10_nm_film_percent": 35, "width_of_hyperbolic_range_eV": 0.0, "absorption_of_a_small_sphere_in_water_um2_per_um3": {"400 to 700 nm": 21, "700 to 1350 nm": 2.7}, "mean_interband_ε2_from_800_to_2500_nm": 44}, "structure": {"cell": {"a": 3.759, "b": 7.131, "c": 9.452}, "sites": [["Y", "2a", 0, 0, 0], ["Cu", "4j", 0.5, 0, 0.2446], ["Zn", "2d", 0.5, 0, 0.5], ["Zn", "8l", 0, 0.1885, 0.3543]], "relaxed_in": "r²SCAN", "starting_structure": "a calculated one from the Alexandria database"}, "ground_state": {"method": "r²SCAN", "program": "dft", "energy_above_hull_meV_per_atom": 80, "magnetic_order": "none"}, "notes_on_the_results": {"notes": ["The free electrons' plasma energy is 6.57 eV (7.1 along a, 5.7 along b and 6.8 along c). The plasmon is given for light polarised along a, where the crystal conducts best. With the transitions between bands, the lowest plasmon lies at 12.40 eV, where that polarisation's ε₁ rises through zero and ε₂, with the free electrons' part, is 0.75.", "For light polarised along a, the ε₂ of the transitions between bands is already over 1 at 0.3 eV, the lowest energy that is looked at, so no onset is given. A clear window, in which it stays under 1 just above the plasmon, is looked for only where the plasmon lies under 5 eV.", "At 633 nm, by axis, ε is −21 + 13i along a, −11 + 10i along b and −15 + 11i along c. Depending on the polarisation, it reflects 81% along a, 69% along b and 76% along c, a contrast of 12 points.", "The absorption of a small sphere of it in water has no strong, clear peak between 0.5 and 5 eV, but rises to 86 μm² per μm³ by 5 eV. The sphere's plasmon needs ε₁ near −3.5 and a small ε₂.", "From 2.76 eV to 3.15 eV, ε₁ is negative for one polarisation and positive for another. But to count as hyperbolic it has to be larger in size than ε₂ in both, and no such range is 0.05 eV wide. Within that stretch it comes nearest at 2.92 eV, where ε is −6.4 + 7.7i along a, 1.7 + 12i along b and −4.7 + 9.4i along c."]}, "run_times": {"this_property": ["r²SCAN single point with independent-particle optics (8 atoms, 540 k-points, 270-point k-mesh for the optics, 101 bands, k·p interpolation between the k-points): 2.2 min on 4 vCPUs (AMD EPYC)."]}}